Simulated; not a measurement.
{"formula": "C7H6N2S3", "space_group": "P2_1/c", "property": "relaxed structure and formation energy", "method": {"name": "r²SCAN+rVV10", "program": "dft", "known_error": "On molecular and organic crystals with hydrogen in our tests, none with a Hubbard U, it put 14 formation energies 0.1 eV per atom below their measured enthalpies, and made volumes 5% too small, on average. Its competing phases and elements may have used any of our builds. Put on one zero, their energies agreed within 0.13 meV per atom in nine of ten, but about one magnetic run in fifty ended in another state."}, "notes": ["The hull is built from a list of measured and predicted phases of these elements, in the same method. Most of those were relaxed by a learned potential and then loosely by DFT, which in a few left the potential's cell as it was.", "The formation energy leaves out zero-point energy, which matters with so much hydrogen, and in our tests those of compounds rich in N–H bonds lay 0.06 to 0.19 eV per atom below their measured enthalpies.", "The cohesive energy is relative to free atoms, and not to free molecules.", "An organic compound can lie far above the hull and still keep, since its bonds change only over high barriers.", "The groups are judged by their atoms' distances, and leave out bonds to metals.", "A label such as C1 counts that element's sites, in the structure's order.", "The formation energy is relative to graphite, H₂ molecules, N₂ molecules and orthorhombic S₈.", "Our list of phases has no other structure of this formula, so none was compared."], "caution": "Some of these results are doubtful; see the notes after them.", "values": {"formation_energy_eV_per_atom": -0.007, "energy_above_hull_meV_per_atom": 179, "cohesive_energy_eV_per_atom": 4.83, "band_gap_eV": 1.62, "gap_is_direct": false, "least_direct_gap_eV": 1.78, "density_g_per_cm3": 1.71, "volume_Å3_per_atom": 11.58, "magnetic_order": "none", "covalent_groups_of_non_metals_per_formula_unit": {"C7H6N2S3": 1}, "dimensions_of_bonding": 0, "is_polar": false, "nearest_neighbours_Å": {"H–N": 1.01, "C–H": 1.08, "C–N": 1.38, "C–C": 1.39, "C–S": 1.66}, "neighbours": {"C1 and C4": "1 N at 1.38 to 1.39 Å and 2 C at 1.39 to 1.42 Å", "C2 and C6": "1 H at 1.08 Å and 2 C at 1.39 Å (C–C–C 120°)", "C3 and C5": "2 C at 1.39 to 1.40 Å (120° apart) and 1 S at 1.74 Å", "C7": "3 S (1 at 1.66, 1 at 1.72 and 1 at 1.73 Å)", "H1 and H5": "1 N at 1.01 to 1.02 Å, facing 1 S at 2.60 to 2.66 Å (N–H···S 139 to 176°)", "H2 and H6": "1 C at 1.08 Å", "H3": "1 N at 1.02 Å, facing 1 N at 2.16 Å (N–H···N 155°)", "H4": "1 N at 1.02 Å, facing 1 S at 2.80 Å (N–H···S 142°)", "N1 and N2": "2 H at 1.01 to 1.02 Å (110 to 111° apart) and 1 C at 1.38 to 1.39 Å", "S1 and S3": "2 C at 1.72 to 1.74 Å (98° apart)", "S2": "1 C at 1.66 Å"}, "lowest_mixture_of_other_formulas": [{"formula": "(NH4)2S5", "space_group": "P2_1/c", "share_of_atoms": 0.486, "formation_energy_eV_per_atom": -0.3, "structure_is_from": "the Materials Project"}, {"formula": "C", "share_of_atoms": 0.37}, {"formula": "C3H6N6", "space_group": "P2_1/c", "share_of_atoms": 0.093, "formation_energy_eV_per_atom": -0.23}, {"formula": "(NH4)2S", "space_group": "Fm-3m", "share_of_atoms": 0.051, "formation_energy_eV_per_atom": -0.377, "structure_is_from": "OQMD"}], "energy_above_that_mixture_meV_per_atom": 179}, "structure": {"cell": {"a": 5.69, "b": 7.405, "c": 20.219, "beta": 101.95}, "sites": [["C", "4e", 0.0641, 0.1009, 0.378], ["C", "4e", 0.0685, 0.0707, 0.3103], ["C", "4e", 0.1276, 0.6187, 0.2401], ["C", "4e", 0.1418, 0.6821, 0.1046], ["C", "4e", 0.3307, 0.6968, 0.2228], ["C", "4e", 0.3375, 0.7281, 0.1552], ["C", "4e", 0.4386, 0.658, 0.354], ["H", "4e", -0.015, 0.7392, 0.0068], ["H", "4e", 0.2237, 0.0058, 0.2974], ["H", "4e", 0.2177, 0.0095, 0.4719], ["H", "4e", 0.2787, 0.7127, 0.5278], ["H", "4e", 0.3875, -0.014, 0.4148], ["H", "4e", 0.4941, 0.7114, 0.6415], ["N", "4e", 0.1454, 0.7059, 0.0369], ["N", "4e", 0.2587, 0.062, 0.4291], ["S", "4e", 0.1503, 0.5773, 0.326], ["S", "4e", 0.4246, 0.156, 0.065], ["S", "4e", 0.4322, 0.2411, 0.2098]], "relaxed_in": "r²SCAN+rVV10", "before_relaxation": {"source": "a measured one from the Crystallography Open Database", "space_group": "P2_1/c", "cell": {"a": 5.769, "b": 7.613, "c": 20.392, "beta": 102.12}, "sites": [["C", "4e", 0.0628, 0.1001, 0.3777], ["C", "4e", 0.0654, 0.0658, 0.3113], ["C", "4e", 0.1278, 0.6128, 0.2391], ["C", "4e", 0.1383, 0.683, 0.1057], ["C", "4e", 0.3252, 0.692, 0.2227], ["C", "4e", 0.3298, 0.7278, 0.1559], ["C", "4e", 0.4314, 0.6533, 0.3527], ["H", "4e", 0.0059, 0.74, 0.0159], ["H", "4e", 0.2041, 0.008, 0.3011], ["H", "4e", 0.2123, 0.022, 0.4623], ["H", "4e", 0.2604, 0.72, 0.5364], ["H", "4e", 0.3553, 0.001, 0.4153], ["H", "4e", 0.4636, 0.719, 0.6436], ["N", "4e", 0.1398, 0.7111, 0.0381], ["N", "4e", 0.2569, 0.0639, 0.4292], ["S", "4e", 0.1494, 0.5699, 0.3241], ["S", "4e", 0.437, 0.1527, 0.0674], ["S", "4e", 0.4414, 0.2373, 0.21]]}}, "measured": ["Measured at 291 K: a = 5.769 Å, b = 7.613 Å, c = 20.392 Å and β = 102.12° (Wang, Acta Crystallographica E, 2010; COD 2228540). The relaxed volume is 4.8% smaller. In the measured cell, the relaxed fractional coordinates put every atom but H within 0.09 Å of its measured place, and every H within 0.23 Å. A measured place of H is often rough, above all where it was found with X-rays, which hardly see H and put it too near the atom that it is bonded to."], "notes_on_the_results": {"notes": ["DFT reaches this structure both by itself and after a learned potential has taken the relaxation's first steps. No distortion of lower symmetry was looked for, except any that an order of spins or orbitals brings, so the crystal may be unstable against one.", "The strongest bonds, judged by their lengths, form separate C₇H₆N₂S₃ groups, and the shortest contact between those is H–N at 2.16 Å. Between atoms other than H it is N–N at 3.11 Å.", "No moments survive from a start with parallel spins.", "The band gap is indirect, from Γ to the zone-boundary point k = (0.5, 0, −0.5). The least direct gap lies at a point near k = (0.31, 0.03, −0.47). Here k is in the reciprocal axes of the conventional cell.", "In our tests on crystals of molecules, so narrow a gap in r²SCAN+rVV10 was typically 25 to 40% narrower than HSE06's, which may itself be too narrow."]}, "run_times": {"relaxation_and_ground_state": ["The learned potential PET-MAD, first guess at the structure, which DFT may not use (72 atoms): 31 s on 4 vCPUs (Intel Xeon).", "r²SCAN+rVV10 single point, 2 runs (72 atoms, 12 k-points, spin-polarised): 9 to 10 s each on 16 vCPUs (AMD EPYC).", "r²SCAN+rVV10 relaxation, 5 runs (72 atoms): from 9 s (12 k-points, 2 steps) to 24 s (12 k-points, 11 steps) on 16 vCPUs (AMD EPYC), summing to 76 s.", "r²SCAN+rVV10 single point with band energies, 3 runs (72 atoms, 12 k-points): from 17 s (bands at 17 k-points) to 42 s (bands at 37 k-points) on 16 vCPUs, summing to 86 s.", "Together these used 50 vCPU-minutes."]}}